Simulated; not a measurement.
{"material": "amorphous SiO₂/largely crystalline HfO₂ with an oxide layer of 75% Ta and 25% Ga", "family": "dipole layers between amorphous silica and largely crystalline hafnia", "design": {"dopant": "Ga", "codopant": "Ta", "share": 75}, "added_cations_1e14_per_cm2": {"Ga": 1.81, "Ta": 5.44}, "method": "Learned potentials made this structure. NEP89 quenched the two films, and PET-MAD relaxed them, and then, with every mass set to 25 u, melted the middle of the stack at 5000 K, held it at 3200 K for 4.5 ps, cooled it to 1400 K in 9 ps and then to 100 K, and relaxed it. r²SCAN at 500 eV (PAW, Γ point, dipole correction) then relaxed it for up to 12 steps, towards 0.12 eV/Å. Atoms tagged 0 stayed where the potentials put them, and those tagged 2 moved as one body. The undoped stacks' and crystalline oxides' values were calculated beforehand in the DFT code, with the same PAW files. A threshold shift is the vacuum step of a blank, which is the same stack with a layer of HfO₂, less this stack's.", "check_against_measurements": "This method missed its check: for six elements, differences between mean shifts were 0.32 V off, where 0.25 was allowed and predicting no change gives 0.44. That supports a large change's direction, and not its size. The other quantities are unchecked. No measured shift was compared for Ga.", "limits": "There is no silicon channel, gate metal or fixed charge, and the layer was put at the interface by hand. The potentials have no explicit long-range electrostatics. PET-MAD's energies favour large dipoles more than r²SCAN's do, so it probably exaggerates differences between layers. The slab's free faces can set its gap. The melt's height is fixed by an assumed volume for each oxide, which the added thickness mostly repeats.", "note": "This is one small glass. Its step scatters from glass to glass by 0.6 to 1.2 V, depending on the layer, so only the mean of many is a prediction. A state's shares are as the DFT code divides it among the atoms, and another division would give other shares.", "zero_of_the_shifts": "The blank only adds HfO₂ to HfO₂, which should shift nothing, yet its vacuum step lies 0.26 ± 0.05 V from that of the stack with no layer, for an unknown cause. So the zero of these shifts is unsure by about that much, and those from the blank were mostly more negative than the measured ones. This layer's mean shift is negative from the blank and positive from the stack with no layer, so the calculation doesn't show which way it moves a threshold.", "threshold_shift_of_all_cells_V": {"mean": -0.124, "standard_error": 0.075, "cells": 127, "mean_from_the_stack_with_no_layer": 0.145}, "r2SCAN": {"vacuum_step_hafnia_less_silica_eV": 0.692, "slab_gap_eV": 2.582, "highest_filled_state_shares": {"Si": 0.0, "O": 0.96, "Hf": 0.04, "Ta": 0.0, "Ga": 0.0}, "lowest_empty_state_shares": {"Si": 0.47, "O": 0.53, "Hf": 0.0, "Ta": 0.0, "Ga": 0.0}, "threshold_shift_V": -2.487, "largest_force_left_eV_per_angstrom": 0.111, "dopants": {"Ga": {"effective_coordination_number": 3.92, "oxygen_bond_angstrom": 1.853, "share_of_its_oxygens_on_Si": 0.14, "share_of_its_oxygens_on_Hf": 0.43}, "Ta": {"effective_coordination_number": 4.72, "oxygen_bond_angstrom": 1.922, "share_of_its_oxygens_on_Si": 0.04, "share_of_its_oxygens_on_Hf": 0.81}}, "Si_O_Si_bridges": 46, "oxygens_on_one_Si": 3, "O_O_bonds": 0}, "structure_from_the_learned_potentials": {"cell_angstrom": [10.5, 10.5, 29.0], "elements": "Si O O Si O O Si O O O O O O O O O O O Si Si O Si O O O O Si Si O O Si O O Si Si O Si O Si Si O O O O Si Si O O O O O O O Si Si O O O Si Si Si O O Si O O O Si O O O Si O O O O Hf O O O O Hf O O O O Hf O O O O O O Hf O Hf O O Hf O O O O Hf Hf Hf Hf Hf O Hf Hf Hf Hf O Hf Hf Hf O Hf O O O O Hf O Hf O O O O O O O O O O Hf O O Hf O Hf O O O O O O Ta O O Ta O O O O Ta Ga O O O Ta O Ta O O Ga O O Ta", "tags": "00100110100011011001000010011011101100100111100001101101110010010111010111121121111211222212122221221222112121112122112211122111221212221122211211111111111111111111111111", "positions_angstrom": [[9.808, 4.388, 5.816], [6.827, 3.411, 7.609], [9.95, 6.204, 11.506], [0.954, 9.727, 6.263], [6.502, 7.398, 5.267], [4.878, 6.693, 9.69], [3.036, 4.521, 9.017], [2.878, 5.903, 8.171], [8.674, 7.552, 9.602], [0.759, 0.532, 5.277], [5.803, 4.938, 5.819], [9.678, 7.114, 7.271], [5.28, 5.622, 12.094], [4.003, 1.446, 11.3], [9.866, 4.404, 7.43], [3.069, 8.372, 8.995], [10.354, 1.176, 13.329], [4.779, 7.23, 7.104], [6.358, 0.833, 6.251], [7.726, 1.173, 10.399], [8.28, 4.0, 5.421], [10.03, 7.358, 5.708], [0.396, 3.266, 5.323], [7.738, 0.859, 7.15], [6.216, 4.415, 10.051], [0.888, 8.255, 5.582], [6.811, 3.658, 6.013], [9.8, 7.685, 10.824], [2.413, 9.859, 11.051], [4.859, 0.7, 6.967], [0.021, 3.991, 8.771], [3.101, 7.324, 11.46], [5.882, 2.973, 12.266], [3.263, 0.778, 7.401], [5.894, 3.334, 8.913], [3.244, 4.846, 10.583], [3.914, 7.117, 8.447], [10.159, 9.804, 7.285], [5.421, 1.404, 12.128], [6.037, 6.415, 6.462], [4.265, 3.652, 8.428], [10.394, 3.658, 12.288], [6.547, 1.97, 9.542], [1.563, 3.767, 8.887], [4.149, 6.143, 11.055], [0.844, 1.93, 6.128], [7.196, 6.24, 7.621], [6.655, 10.052, 5.27], [10.175, 5.834, 5.141], [1.22, 1.685, 11.014], [9.515, 4.203, 9.933], [2.39, 1.992, 6.691], [0.779, 7.952, 10.177], [2.633, 0.902, 10.614], [7.415, 8.677, 5.664], [9.462, 8.818, 11.893], [8.917, 1.91, 11.232], [2.981, 0.974, 9.0], [9.21, 0.554, 7.797], [8.287, 7.394, 8.039], [10.392, 2.023, 11.987], [6.299, 2.237, 5.406], [8.869, 8.301, 5.02], [2.313, 8.376, 10.458], [10.222, 1.77, 7.327], [7.872, 4.692, 12.033], [7.353, 2.744, 16.072], [6.314, 4.408, 11.68], [7.6, 8.695, 7.306], [8.745, 0.384, 9.342], [2.43, 9.941, 6.931], [9.413, 4.703, 11.555], [8.471, 9.776, 18.392], [2.351, 0.786, 16.548], [6.355, 4.724, 20.404], [6.276, 9.008, 23.969], [9.067, 3.159, 16.799], [6.247, 2.392, 19.694], [2.778, 9.011, 23.971], [4.664, 2.252, 15.952], [6.254, 0.161, 16.886], [0.837, 3.832, 19.746], [3.924, 9.738, 18.146], [4.522, 6.605, 21.966], [2.724, 7.663, 20.164], [2.824, 4.432, 17.188], [4.52, 2.608, 23.543], [9.774, 6.569, 23.928], [1.024, 9.33, 22.158], [2.774, 3.756, 23.98], [6.284, 9.423, 20.332], [6.272, 1.315, 23.914], [8.119, 4.344, 18.44], [2.774, 10.445, 22.437], [1.016, 1.36, 21.958], [6.276, 10.446, 22.441], [4.52, 1.355, 21.957], [10.08, 7.559, 19.53], [9.775, 10.45, 22.444], [9.776, 9.013, 23.975], [6.655, 7.746, 16.162], [4.525, 9.328, 22.152], [8.024, 1.359, 21.961], [4.526, 7.862, 23.547], [9.888, 0.806, 18.853], [9.229, 6.143, 18.329], [1.022, 2.608, 23.548], [6.175, 2.013, 17.505], [6.269, 3.756, 23.97], [1.101, 8.674, 20.077], [8.115, 8.615, 19.987], [4.653, 3.823, 19.614], [8.027, 7.862, 23.548], [9.91, 1.089, 16.777], [6.272, 5.196, 22.447], [2.773, 5.197, 22.453], [4.381, 8.723, 19.866], [8.772, 5.198, 16.271], [1.025, 7.864, 23.553], [9.772, 1.317, 23.918], [0.869, 6.122, 15.346], [2.814, 10.269, 20.318], [4.102, 6.428, 15.825], [9.774, 5.199, 22.454], [8.028, 6.608, 21.965], [0.641, 0.808, 15.132], [9.774, 10.016, 20.455], [2.756, 4.413, 20.225], [8.025, 4.082, 22.16], [8.028, 9.33, 22.155], [7.615, 7.057, 18.938], [2.774, 6.569, 23.924], [4.116, 9.372, 15.479], [2.77, 1.314, 23.908], [1.023, 4.083, 22.166], [6.277, 6.566, 23.918], [7.73, 9.404, 16.534], [9.359, 7.674, 16.772], [4.52, 4.079, 22.155], [8.022, 2.61, 23.547], [9.772, 3.759, 23.98], [4.534, 4.445, 15.905], [0.994, 9.977, 18.524], [1.02, 6.61, 21.97], [8.335, 9.931, 14.776], [6.247, 5.151, 14.89], [2.429, 0.998, 14.093], [9.683, 2.528, 20.198], [7.892, 3.368, 20.001], [8.518, 7.13, 13.949], [5.139, 0.78, 13.575], [3.901, 7.959, 16.811], [3.991, 2.016, 18.748], [0.292, 3.033, 15.504], [0.4, 9.21, 14.785], [4.752, 7.403, 18.405], [2.668, 0.701, 18.465], [9.289, 8.84, 13.706], [6.677, 0.525, 11.479], [0.236, 4.487, 17.904], [8.194, 1.971, 18.387], [1.537, 4.475, 15.852], [2.915, 4.13, 14.66], [3.95, 0.701, 15.069], [5.353, 4.083, 17.765], [2.06, 7.93, 17.067], [0.553, 7.805, 16.013], [1.222, 1.994, 18.908], [9.731, 5.033, 20.309], [7.592, 6.335, 15.334]]}, "structure_after_r2SCAN": {"cell_angstrom": [10.5, 10.5, 29.0], "elements": "Si O O Si O O Si O O O O O O O O O O O Si Si O Si O O O O Si Si O O Si O O Si Si O Si O Si Si O O O O Si Si O O O O O O O Si Si O O O Si Si Si O O Si O O O Si O O O Si O O O O Hf O O O O Hf O O O O Hf O O O O O O Hf O Hf O O Hf O O O O Hf Hf Hf Hf Hf O Hf Hf Hf Hf O Hf Hf Hf O Hf O O O O Hf O Hf O O O O O O O O O O Hf O O Hf O Hf O O O O O O Ta O O Ta O O O O Ta Ga O O O Ta O Ta O O Ga O O Ta", "tags": "00100110100011011001000010011011101100100111100001101101110010010111010111121121111211222212122221221222112121112122112211122111221212221122211211111111111111111111111111", "positions_angstrom": [[9.808, 4.388, 5.816], [6.827, 3.411, 7.609], [9.967, 6.203, 11.502], [0.954, 9.727, 6.263], [6.502, 7.398, 5.267], [4.87, 6.672, 9.684], [3.036, 4.522, 9.018], [2.878, 5.903, 8.171], [8.675, 7.523, 9.59], [0.759, 0.532, 5.277], [5.803, 4.938, 5.819], [9.678, 7.114, 7.271], [5.267, 5.6, 12.083], [4.025, 1.441, 11.241], [9.866, 4.404, 7.43], [3.081, 8.378, 8.989], [10.305, 1.091, 13.19], [4.779, 7.23, 7.104], [6.358, 0.833, 6.251], [7.725, 1.165, 10.364], [8.28, 4.0, 5.421], [10.03, 7.358, 5.708], [0.396, 3.266, 5.323], [7.738, 0.859, 7.15], [6.223, 4.392, 10.064], [0.888, 8.255, 5.582], [6.811, 3.658, 6.013], [9.809, 7.668, 10.8], [2.386, 9.863, 11.024], [4.859, 0.7, 6.967], [0.023, 4.048, 8.787], [3.103, 7.333, 11.445], [5.889, 2.934, 12.248], [3.263, 0.778, 7.401], [5.893, 3.33, 8.919], [3.232, 4.846, 10.581], [3.914, 7.117, 8.447], [10.159, 9.804, 7.285], [5.431, 1.365, 12.097], [6.037, 6.415, 6.462], [4.265, 3.652, 8.428], [10.394, 3.642, 12.256], [6.543, 1.949, 9.501], [1.561, 3.785, 8.855], [4.141, 6.139, 11.06], [0.844, 1.93, 6.128], [7.196, 6.24, 7.621], [6.655, 10.052, 5.27], [10.175, 5.834, 5.141], [1.225, 1.71, 10.943], [9.509, 4.261, 9.929], [2.39, 1.992, 6.691], [0.788, 7.922, 10.141], [2.635, 0.904, 10.604], [7.415, 8.677, 5.664], [9.44, 8.834, 11.805], [8.925, 1.959, 11.119], [2.979, 0.969, 8.985], [9.21, 0.554, 7.797], [8.287, 7.394, 8.039], [10.386, 2.017, 11.918], [6.299, 2.237, 5.406], [8.869, 8.301, 5.02], [2.309, 8.375, 10.447], [10.222, 1.77, 7.327], [7.871, 4.676, 12.034], [7.283, 2.602, 15.851], [6.311, 4.386, 11.702], [7.6, 8.695, 7.306], [8.728, 0.338, 9.322], [2.43, 9.941, 6.931], [9.41, 4.711, 11.566], [8.356, 9.652, 18.182], [2.3, 0.669, 16.359], [6.284, 4.586, 20.173], [6.192, 8.865, 23.743], [8.982, 3.022, 16.594], [6.158, 2.25, 19.488], [2.694, 8.867, 23.745], [4.567, 2.173, 15.763], [6.072, 0.057, 16.661], [0.756, 3.682, 19.544], [3.824, 9.58, 17.928], [4.439, 6.462, 21.74], [2.633, 7.538, 19.957], [2.758, 4.394, 17.002], [4.437, 2.464, 23.317], [9.69, 6.426, 23.702], [0.941, 9.186, 21.931], [2.691, 3.613, 23.754], [6.2, 9.252, 20.103], [6.188, 1.171, 23.687], [8.04, 4.192, 18.216], [2.691, 10.302, 22.211], [0.933, 1.216, 21.732], [6.193, 10.302, 22.214], [4.437, 1.211, 21.731], [9.996, 7.412, 19.288], [9.692, 10.306, 22.217], [9.692, 8.869, 23.749], [6.525, 7.622, 15.967], [4.442, 9.184, 21.926], [7.941, 1.215, 21.735], [4.442, 7.718, 23.321], [9.797, 0.667, 18.64], [9.132, 5.992, 18.125], [0.938, 2.464, 23.322], [6.085, 1.917, 17.293], [6.186, 3.613, 23.744], [1.001, 8.527, 19.858], [8.033, 8.469, 19.778], [4.572, 3.682, 19.424], [7.944, 7.718, 23.322], [9.85, 0.974, 16.588], [6.189, 5.053, 22.22], [2.689, 5.053, 22.227], [4.3, 8.559, 19.651], [8.697, 5.06, 16.061], [0.941, 7.72, 23.326], [9.689, 1.174, 23.692], [0.77, 6.024, 15.12], [2.73, 10.14, 20.102], [4.015, 6.328, 15.565], [9.691, 5.056, 22.228], [7.944, 6.464, 21.739], [0.628, 0.734, 14.993], [9.694, 9.86, 20.226], [2.668, 4.264, 20.01], [7.942, 3.938, 21.934], [7.945, 9.187, 21.929], [7.524, 6.917, 18.717], [2.691, 6.425, 23.698], [4.001, 9.209, 15.256], [2.687, 1.171, 23.682], [0.94, 3.94, 21.939], [6.194, 6.422, 23.692], [7.555, 9.292, 16.361], [9.209, 7.53, 16.523], [4.436, 3.935, 21.929], [7.939, 2.467, 23.321], [9.688, 3.615, 23.754], [4.434, 4.352, 15.719], [0.906, 9.842, 18.3], [0.937, 6.467, 21.744], [8.164, 9.852, 14.621], [6.196, 5.056, 14.71], [2.416, 0.87, 13.892], [9.603, 2.38, 19.974], [7.812, 3.228, 19.791], [8.403, 7.067, 13.743], [5.14, 0.666, 13.489], [3.788, 7.82, 16.605], [3.906, 1.882, 18.544], [0.246, 2.903, 15.314], [0.293, 9.14, 14.654], [4.659, 7.247, 18.188], [2.588, 0.557, 18.303], [9.186, 8.79, 13.608], [6.693, 0.504, 11.431], [0.178, 4.351, 17.68], [8.093, 1.829, 18.176], [1.433, 4.394, 15.695], [2.809, 4.02, 14.492], [3.886, 0.564, 14.943], [5.272, 3.958, 17.568], [1.948, 7.772, 16.883], [0.439, 7.688, 15.83], [1.148, 1.858, 18.696], [9.636, 4.881, 20.077], [7.534, 6.248, 15.156]]}, "run_times": ["melt and quench of 2 cells with the learned potential PET-MAD, 64 runs (170 atoms): 2,412 to 5,219 s each on 4 vCPUs (AMD EPYC, Intel Xeon).", "r²SCAN relaxation, 128 runs (170 atoms): 120 to 754 s each on 16 vCPUs (AMD EPYC, Intel Xeon).", "HSE06 single point, 4 runs (170 atoms): 473 to 785 s each on 16 vCPUs (AMD EPYC, Intel Xeon)."]}